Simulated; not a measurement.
{"material": "amorphous SiO₂/largely crystalline HfO₂ with an oxide layer of 50% Lu and 50% Nb, at 3.6×10¹⁴ cations/cm²", "family": "thinner and thicker dipole layers between amorphous silica and largely crystalline hafnia", "design": {"dopant": "Lu", "codopant": "Nb", "share": 50, "cations": 4}, "added_cations_1e14_per_cm2": {"Lu": 1.81, "Nb": 1.81}, "method": "Learned potentials made this structure. NEP89 quenched the two films, and PET-MAD relaxed them, and then, with every mass set to 25 u, melted the middle of the stack at 5000 K, held it at 3200 K for 4.5 ps, cooled it to 1400 K in 9 ps and then to 100 K, and relaxed it. r²SCAN at 500 eV (PAW, Γ point, dipole correction) then relaxed it for up to 12 steps, towards 0.12 eV/Å. Atoms tagged 0 stayed where the potentials put them, and those tagged 2 moved as one body. The undoped stacks' and crystalline oxides' values were calculated beforehand in the DFT code, with the same PAW files. A threshold shift is the vacuum step of a blank, which is the same stack with a layer of HfO₂, less this stack's. The blank's layer has as many cations as this one. What HSE06 adds to the blank is taken from a blank with eight. No cell was tested for whether bonds still join the silica to the hafnia.", "check_against_measurements": "At this dose the method failed its check. With La, Al and Y, mean shifts from the blank were 0.165 V off, where predicting no shift gives 0.166, though the three came out in the measured order. From the stack with no layer, which wasn't the check's zero, they were 0.05 V off. The measured values were interpolated or scaled from other doses, and the other elements and quantities are unchecked at this one. No measured shift was compared for Lu. No measured shift was compared for Nb.", "limits": "There is no silicon channel, gate metal or fixed charge, and the layer was put at the interface by hand. The potentials have no explicit long-range electrostatics. PET-MAD's energies favour large dipoles more than r²SCAN's do, so it probably exaggerates differences between layers. The slab's free faces can set its gap. The melt's height is fixed by an assumed volume for each oxide, which the added thickness mostly repeats.", "note": "This is one small glass. Its step scatters from glass to glass by 0.6 to 1.2 V, depending on the layer, so only the mean of many is a prediction. A state's shares are as the DFT code divides it among the atoms, and another division would give other shares.", "zero_of_the_shifts": "The blank only adds HfO₂ to HfO₂, which should shift nothing, yet its vacuum step lies 0.21 ± 0.05 V from that of the stack with no layer, for an unknown cause. So the zero of these shifts is unsure by about that much, and those from the blank were mostly more negative than the measured ones. This layer's mean shift is negative from the blank and positive from the stack with no layer, so the calculation doesn't show which way it moves a threshold.", "threshold_shift_of_all_cells_V": {"mean": -0.045, "standard_error": 0.076, "cells": 127, "mean_from_the_stack_with_no_layer": 0.175}, "r2SCAN": {"vacuum_step_hafnia_less_silica_eV": -0.713, "slab_gap_eV": 3.109, "highest_filled_state_shares": {"O": 0.95, "Si": 0.0, "Hf": 0.05, "Nb": 0.0, "Lu": 0.0}, "lowest_empty_state_shares": {"O": 0.33, "Si": 0.01, "Hf": 0.07, "Nb": 0.59, "Lu": 0.01}, "threshold_shift_V": -1.278, "largest_force_left_eV_per_angstrom": 0.174, "dopants": {"Lu": {"effective_coordination_number": 4.52, "oxygen_bond_angstrom": 2.155, "share_of_its_oxygens_on_Si": 0.56, "share_of_its_oxygens_on_Hf": 0.78}, "Nb": {"effective_coordination_number": 5.0, "oxygen_bond_angstrom": 1.948, "share_of_its_oxygens_on_Si": 0.27, "share_of_its_oxygens_on_Hf": 0.82}}, "Si_O_Si_bridges": 42, "oxygens_on_one_Si": 12, "O_O_bonds": 0}, "structure_from_the_learned_potentials": {"cell_angstrom": [10.5, 10.5, 28.0], "elements": "O O O Si O O O Si Si Si O O O O Si O O O O O O O O O O Si Si O O O Si Si O Si O O Si O O O Si Si Si O Si O O Si O O O O O O O O Si O Si O O Si Si O Si O Si Si O Si O O O Hf O O Hf O O Hf O O O Hf O O Hf Hf Hf O O Hf Hf O O O Hf Hf O O O O O O O Hf O Hf Hf Hf O O O O O O O Hf O O Hf O O Hf O Hf O O O Hf Hf O Hf O O O O O O O O Hf Hf O O O Nb O Nb O O Lu O O O Lu", "tags": "100111011010110110000010100110101110001000001010011100100010110000110111221221111112122221112211212222122111121212221111221121111111212112222121111111111111", "positions_angstrom": [[9.19, 9.164, 12.981], [8.244, 7.063, 5.096], [1.873, 1.411, 6.915], [2.829, 6.668, 13.55], [2.726, 8.007, 14.38], [2.61, 6.612, 10.104], [1.326, 9.439, 7.184], [4.754, 4.924, 15.06], [9.901, 2.892, 9.464], [7.905, 9.722, 8.391], [6.907, 1.335, 14.664], [9.821, 8.393, 6.374], [6.918, 8.963, 14.459], [3.929, 6.745, 12.345], [4.308, 3.884, 6.304], [1.785, 3.389, 12.71], [6.885, 3.479, 12.038], [9.495, 9.501, 8.721], [7.973, 9.884, 5.18], [5.726, 4.216, 5.581], [7.394, 2.097, 5.448], [3.8, 10.243, 7.409], [0.491, 10.269, 11.447], [7.485, 3.846, 7.497], [7.408, 5.044, 9.728], [7.238, 3.66, 5.884], [0.405, 1.994, 6.664], [0.671, 2.65, 10.426], [4.713, 4.252, 16.542], [1.698, 5.361, 7.651], [6.064, 9.243, 10.927], [2.68, 9.256, 8.032], [5.737, 3.053, 9.869], [2.05, 10.224, 11.024], [8.422, 2.537, 10.105], [7.784, 0.582, 7.51], [1.443, 4.853, 6.12], [3.001, 4.612, 5.61], [3.331, 5.444, 14.551], [8.394, 4.509, 5.106], [8.338, 4.94, 8.355], [3.43, 1.327, 7.304], [1.965, 6.646, 8.59], [0.536, 7.417, 8.647], [7.828, 8.375, 13.188], [4.382, 4.26, 7.908], [9.732, 4.445, 9.105], [0.031, 8.687, 7.777], [7.431, 8.528, 7.352], [2.274, 9.892, 9.467], [4.836, 8.3, 10.369], [5.694, 0.05, 11.765], [0.649, 3.451, 6.027], [0.347, 5.81, 5.317], [6.985, 9.696, 9.677], [4.195, 2.248, 6.217], [9.213, 5.822, 5.632], [9.158, 5.789, 7.259], [7.162, 3.542, 10.434], [9.852, 1.128, 5.784], [6.949, 8.218, 11.863], [2.065, 2.753, 11.26], [8.248, 0.815, 5.956], [3.086, 7.684, 7.971], [8.273, 8.459, 5.937], [10.147, 2.132, 8.06], [3.514, 7.628, 11.044], [4.278, 3.328, 9.262], [3.798, 1.894, 8.777], [10.284, 10.362, 12.905], [7.798, 3.663, 15.346], [2.706, 8.902, 11.703], [9.208, 1.044, 20.628], [5.285, 9.88, 21.329], [3.586, 9.711, 18.782], [4.011, 2.738, 22.527], [5.484, 6.201, 21.017], [0.933, 9.995, 18.886], [9.434, 7.933, 20.172], [1.302, 6.569, 17.042], [9.43, 4.189, 13.311], [5.091, 6.082, 18.936], [0.9, 2.226, 19.055], [2.904, 7.763, 22.273], [0.893, 10.27, 14.079], [1.116, 4.414, 20.834], [5.378, 2.668, 20.986], [7.838, 1.001, 22.165], [0.446, 6.41, 20.816], [9.447, 1.229, 13.092], [9.496, 4.042, 17.704], [9.094, 2.182, 14.761], [2.664, 4.416, 22.136], [3.465, 9.718, 22.722], [9.006, 3.954, 20.33], [7.436, 6.611, 19.972], [0.046, 2.612, 21.094], [0.517, 3.001, 17.272], [6.083, 8.149, 21.818], [6.933, 5.988, 22.514], [3.87, 4.321, 20.491], [6.398, 4.386, 20.61], [6.76, 3.335, 18.04], [8.798, 9.522, 22.127], [1.21, 8.358, 21.364], [7.53, 7.297, 15.796], [2.666, 1.206, 11.422], [10.282, 9.996, 17.252], [6.204, 2.739, 16.278], [8.059, 7.622, 21.688], [6.175, 8.939, 19.412], [9.207, 2.671, 22.646], [8.937, 9.882, 18.746], [1.533, 2.746, 22.699], [1.634, 6.172, 22.578], [1.188, 0.755, 21.158], [0.449, 3.022, 15.136], [7.852, 8.218, 18.608], [9.578, 1.262, 16.462], [1.9, 4.465, 17.448], [10.295, 9.851, 20.565], [3.938, 7.791, 20.615], [8.921, 8.514, 16.6], [2.581, 0.883, 18.739], [6.222, 0.058, 22.904], [3.718, 4.584, 18.364], [3.762, 2.565, 18.477], [8.174, 6.89, 13.816], [3.211, 6.702, 17.476], [4.543, 8.11, 18.298], [7.94, 4.714, 18.744], [1.146, 8.596, 16.482], [7.97, 4.314, 22.012], [5.974, 5.997, 14.964], [6.501, 0.939, 20.6], [7.884, 6.293, 17.455], [0.564, 6.484, 18.815], [6.732, 2.753, 22.495], [9.363, 6.047, 22.024], [3.888, 0.941, 20.651], [4.089, 6.029, 22.536], [2.377, 9.743, 15.313], [2.763, 1.137, 22.297], [5.839, 0.852, 16.938], [4.354, 0.362, 14.455], [5.33, 3.598, 14.268], [0.639, 4.567, 13.868], [0.476, 5.664, 15.401], [5.632, 10.094, 15.626], [4.12, 9.203, 16.344], [1.845, 0.748, 16.777], [7.369, 4.829, 13.597], [1.43, 6.09, 12.963], [6.281, 8.37, 16.956], [3.208, 3.657, 10.462], [5.59, 1.677, 13.014]]}, "structure_after_r2SCAN": {"cell_angstrom": [10.5, 10.5, 28.0], "elements": "O O O Si O O O Si Si Si O O O O Si O O O O O O O O O O Si Si O O O Si Si O Si O O Si O O O Si Si Si O Si O O Si O O O O O O O O Si O Si O O Si Si O Si O Si Si O Si O O O Hf O O Hf O O Hf O O O Hf O O Hf Hf Hf O O Hf Hf O O O Hf Hf O O O O O O O Hf O Hf Hf Hf O O O O O O O Hf O O Hf O O Hf O Hf O O O Hf Hf O Hf O O O O O O O O Hf Hf O O O Nb O Nb O O Lu O O O Lu", "tags": "100111011010110110000010100110101110001000001010011100100010110000110111221221111112122221112211212222122111121212221111221121111111212112222121111111111111", "positions_angstrom": [[9.301, 8.868, 13.002], [8.244, 7.063, 5.096], [1.873, 1.411, 6.915], [2.893, 6.489, 13.545], [2.738, 7.812, 14.374], [2.611, 6.569, 10.097], [1.326, 9.439, 7.184], [4.8, 4.665, 15.073], [9.932, 2.897, 9.467], [7.905, 9.722, 8.391], [6.486, 0.913, 14.688], [9.821, 8.393, 6.374], [6.993, 8.704, 14.464], [3.965, 6.619, 12.325], [4.308, 3.884, 6.304], [1.887, 3.238, 12.734], [6.904, 3.58, 11.982], [9.495, 9.501, 8.721], [7.973, 9.884, 5.18], [5.726, 4.216, 5.581], [7.394, 2.097, 5.448], [3.8, 10.243, 7.409], [0.561, 10.191, 11.555], [7.485, 3.846, 7.497], [7.414, 5.067, 9.701], [7.238, 3.66, 5.884], [0.405, 1.994, 6.664], [0.728, 2.63, 10.408], [4.749, 3.982, 16.55], [1.698, 5.361, 7.651], [6.102, 9.12, 10.926], [2.68, 9.256, 8.032], [5.793, 3.029, 9.795], [2.096, 10.149, 11.052], [8.459, 2.558, 10.116], [7.784, 0.582, 7.51], [1.443, 4.853, 6.12], [3.001, 4.612, 5.61], [3.399, 5.26, 14.548], [8.394, 4.509, 5.106], [8.338, 4.94, 8.355], [3.43, 1.327, 7.304], [1.965, 6.646, 8.59], [0.536, 7.417, 8.647], [7.893, 8.135, 13.18], [4.382, 4.26, 7.908], [9.75, 4.449, 9.099], [0.031, 8.687, 7.777], [7.431, 8.528, 7.352], [2.264, 9.875, 9.476], [4.903, 8.146, 10.349], [5.602, -0.14, 11.787], [0.649, 3.451, 6.027], [0.347, 5.81, 5.317], [6.99, 9.672, 9.685], [4.195, 2.248, 6.217], [9.213, 5.822, 5.632], [9.158, 5.789, 7.259], [7.181, 3.56, 10.414], [9.852, 1.128, 5.784], [7.046, 8.119, 11.824], [2.126, 2.692, 11.246], [8.248, 0.815, 5.956], [3.086, 7.684, 7.971], [8.273, 8.459, 5.937], [10.147, 2.132, 8.06], [3.566, 7.533, 11.041], [4.319, 3.315, 9.257], [3.798, 1.894, 8.777], [10.314, 10.128, 13.0], [7.772, 3.13, 15.342], [2.792, 8.831, 11.69], [9.318, 0.766, 20.665], [5.395, 9.603, 21.366], [3.67, 9.424, 18.831], [4.121, 2.46, 22.563], [5.594, 5.924, 21.053], [1.018, 9.766, 18.923], [9.538, 7.666, 20.206], [1.42, 6.337, 17.107], [9.54, 3.921, 13.501], [5.221, 5.802, 18.959], [1.046, 1.989, 19.14], [3.014, 7.486, 22.31], [0.89, 10.068, 14.199], [1.226, 4.136, 20.87], [5.488, 2.39, 21.023], [7.948, 0.724, 22.201], [0.557, 6.133, 20.853], [9.396, 0.941, 13.244], [9.592, 3.74, 17.685], [9.396, 2.043, 14.833], [2.774, 4.139, 22.172], [3.575, 9.441, 22.758], [9.111, 3.682, 20.35], [7.565, 6.318, 19.998], [0.156, 2.334, 21.13], [0.683, 2.725, 17.356], [6.193, 7.872, 21.855], [7.043, 5.711, 22.55], [3.98, 4.044, 20.527], [6.508, 4.109, 20.646], [6.839, 3.06, 18.03], [8.908, 9.245, 22.163], [1.32, 8.081, 21.4], [7.622, 7.058, 15.807], [2.74, 1.135, 11.436], [10.362, 9.737, 17.292], [6.147, 2.379, 16.354], [8.169, 7.345, 21.724], [6.284, 8.638, 19.431], [9.317, 2.393, 22.682], [9.026, 9.598, 18.773], [1.643, 2.469, 22.735], [1.744, 5.895, 22.614], [1.298, 0.478, 21.194], [0.726, 2.836, 15.194], [7.964, 7.923, 18.641], [9.745, 1.049, 16.51], [2.001, 4.231, 17.495], [10.405, 9.574, 20.601], [4.048, 7.514, 20.651], [9.018, 8.243, 16.617], [2.7, 0.605, 18.806], [6.332, -0.22, 22.941], [3.826, 4.33, 18.405], [3.888, 2.295, 18.458], [8.199, 6.63, 13.784], [3.323, 6.426, 17.546], [4.645, 7.848, 18.318], [8.043, 4.423, 18.746], [1.231, 8.336, 16.59], [8.08, 4.037, 22.048], [6.052, 5.704, 15.023], [6.611, 0.662, 20.636], [7.969, 6.011, 17.451], [0.661, 6.219, 18.857], [6.842, 2.476, 22.531], [9.473, 5.77, 22.06], [3.998, 0.664, 20.687], [4.199, 5.752, 22.572], [2.446, 9.524, 15.375], [2.873, 0.86, 22.334], [5.866, 0.484, 17.063], [4.127, 0.033, 14.526], [5.301, 3.339, 14.254], [0.774, 4.411, 13.94], [0.567, 5.495, 15.44], [5.673, 9.809, 15.668], [4.161, 8.878, 16.381], [1.937, 0.528, 16.852], [7.439, 4.522, 13.694], [1.491, 5.904, 12.963], [6.376, 8.139, 16.945], [3.263, 3.62, 10.479], [5.111, 1.328, 13.13]]}, "run_times": ["melt and quench of 2 cells with the learned potential PET-MAD, 64 runs (156 atoms): 2,317 to 8,830 s each on 4 vCPUs (AMD EPYC, Intel Xeon).", "r²SCAN relaxation, 128 runs (156 atoms): 82 to 700 s each on 16 vCPUs (AMD EPYC, Intel Xeon).", "HSE06 single point, 4 runs (156 atoms): 394 to 645 s each on 16 vCPUs (AMD EPYC, Intel Xeon)."]}